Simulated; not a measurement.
{"formula": "CoPtF6", "space_group": "R-3", "property": "surface energy and band edges", "of": {"face": "(0 0 0 1)", "termination": "half a plane of Co, with 3 F at 1.16 Å beneath it as cut"}, "method": {"name": "r²SCAN+U (U = 2.3 eV on Co) on a slab, with HSE06 for the band edges that are marked so", "program": "dft", "known_error": "Magnets with a gap are untested, and on ten faces of other crystals ionisation energies were on average 0.8 eV too low in r²SCAN and 0.4 eV off in HSE06, and up to 1.7 and 1.1 too low. No slab in those tests had a U."}, "notes": ["Those differ slightly, which adds to the error of any difference between the runs, and can by itself fail a check.", "The slab was started in the crystal's magnetic order, and no other was tried at the face.", "The band edges are the crystal's own, and leave out the face's states in the gap.", "The moments are sizes, for each element's outermost atoms, however deep those lie. Each is within a sphere whose radius is about 0.4 of its atom's shortest bond, so a change in that bond at the face changes the value by that alone.", "The cut leaves half of one plane on each side, and a face that ends in a whole plane can have very different values.", "The cut breaks 13.9 Co–F (2.02 Å) bonds per nm², for the two new faces together.", "The slab is bare and stoichiometric. A learned potential (PET-OMat) chose its cut and starting positions, from which r²SCAN+U relaxed it, with its middle held. A reconstruction may have been missed.", "The values leave out spin–orbit coupling.", "The remaining notes are on the crystal's structure and ground state.", "In our tests on five chlorides and bromides, the gap in r²SCAN with a U was up to 1.5 eV too narrow. We have tested no fluoride, whose gap may be several eV too narrow.", "r²SCAN+U can choose the wrong magnetic order, or give one to a crystal that really has none."], "caution": "Some of these results are doubtful; see the notes after them.", "structure": {"cell": {"a": 4.997, "c": 13.691}, "sites": [["Co", "3a", 0, 0, 0], ["Pt", "3b", 0, 0, 0.5], ["F", "18f", 0.0087, 0.3542, 0.2487]], "relaxed_in": "r²SCAN+U (U = 2.3 eV on Co)", "starting_structure": "a measured one from the Crystallography Open Database", "slab": {"atoms": 80, "thickness_A": 22.8, "surface_cell": {"a": 5.0, "b": 8.65, "gamma": 90.0}}}, "values": {"surface_energy_J_per_m2": 0.79, "ionisation_energy_eV": 9.38, "electron_affinity_eV": 6.89, "ionisation_energy_hse06_eV": 10.0, "electron_affinity_hse06_eV": 6.5, "gap_at_face_eV": 1.59, "filled_surface_states_above_valence_top_eV": 0.9, "tensile_surface_stress_averaged_over_directions_N_per_m": -1.3, "outer_atoms_move_out_from_slab_middle_A": {"Co": -1.96}, "moment_within_spheres_of_topmost_atoms_μB": {"Co": 2.59}, "their_moment_within_spheres_in_the_crystal_μB": {"Co": 2.64}}, "ground_state": {"method": "r²SCAN+U", "program": "dft", "energy_above_hull_meV_per_atom": 0, "magnetic_order": "ferromagnetic"}, "notes_on_the_results": {"notes": ["Relaxing forms new Co–F bonds of 2.10 Å in place of severed ones.", "It moves Co atoms by up to 2.0 Å, so the values are of a face that has rearranged, and may no longer end as it was cut.", "In HSE06 the crystal and the slab may have their open shells in different states, so its band edges are less sure.", "In the slab's middle, the orbitals that have a U started from the crystal's own filling. Near its faces they went on from a thinner slab's, which had started from that too. The free atoms were slightly shaken. Some or all of the outer Co ions ended in another filling than the crystal's. The outer ions' other fillings weren't searched, and one may lie lower."]}, "run_times": {"this_property": ["The learned potential PET-OMat, first guess at the structure, which DFT may not use (8 atoms): 11 s on 4 vCPUs (AMD EPYC).", "The learned potential PET-OMat, screening and relaxations of candidate slabs, 3 runs (at most 96 atoms): from 66 s (1 face) to 7.2 min (14 faces) on 16 vCPUs, summing to 9.6 min.", "r²SCAN+U relaxation in a fixed cell, 8 runs (spin-polarised): from 16 s (8 atoms, 140 k-points, 5 steps) to 11 min (64 atoms, 8 k-points, cell with vacuum, 15 steps) on 16 vCPUs (AMD EPYC), summing to 25 min.", "r²SCAN+U single point, 2 runs (8 atoms, spin-polarised): 21 s (140 k-points) and 38 s (170 k-points) on 4 vCPUs (AMD EPYC).", "r²SCAN+U single point, 9 runs (spin-polarised): from 13 s (16 atoms, 90 k-points) to 6.8 min (64 atoms, 44 k-points, cell with vacuum) on 16 vCPUs (AMD EPYC), summing to 14 min.", "r²SCAN+U single point with band energies, 2 runs (spin-polarised, cell with vacuum): 2.1 min (40 atoms, 20 k-points, bands at 38 k-points) and 5.2 min (80 atoms, 15 k-points, bands at 29 k-points) on 16 vCPUs (AMD EPYC).", "r²SCAN+U single point with band energies (8 atoms, 81 k-points, bands at 1 k-point, spin-polarised): 9 s on 4 vCPUs (AMD EPYC).", "HSE06 single point with band energies (8 atoms, 81 k-points, bands at 2 k-points, spin-polarised): 19 s on 16 vCPUs (AMD EPYC).", "HSE06 single point, 2 runs (spin-polarised, cell with vacuum): 9.4 min (24 atoms, 9 k-points) and 85 min (48 atoms, 6 k-points) on 16 vCPUs (AMD EPYC).", "r²SCAN+U relaxation in a fixed cell (48 atoms, 8 k-points, spin-polarised, cell with vacuum, 6 steps): 27 min on 16 vCPUs (AMD EPYC).", "Together these used 48 vCPU-hours.", "These runs were for 3 cuts of its faces together."]}}